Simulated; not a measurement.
{"formula": "KIn2GaBr4", "space_group": "P2/m", "property": "refractive index and optical absorption", "method": {"name": "r²SCAN+rVV10 by independent particles, moved to HSE06's gap, without excitons, local fields, phonons or spin–orbit coupling", "program": "dft", "known_error": "In our tests on 54 crystals with direct gaps over 1.2 eV, it missed the refractive index measured below the gap by 3% on average, while Abbe numbers were about a quarter too high, and absorption near the edge was often only half the measured."}, "notes": ["The onsets share the error of HSE06's gap. In our tests on 31 oxides and halides of Zn, Cd, Ga, In, Ge, Sn or Sb, HSE06's gap was nearly always narrower than the measured one, by 0.55 eV on average.", "Coordinates of k are in the reciprocal axes of the conventional cell.", "The remaining notes are on the crystal's structure and ground state.", "The gap of a halide in r²SCAN+rVV10 is typically 25 to 35% too narrow, by our tests."], "structure": {"cell": {"a": 7.854, "b": 4.542, "c": 8.025, "beta": 109.07}, "sites": [["K", "1a", 0, 0, 0], ["In", "1f", 0, 0.5, 0.5], ["In", "1g", 0.5, 0, 0.5], ["Ga", "1e", 0.5, 0.5, 0], ["Br", "2m", 0.2588, 0, 0.7636], ["Br", "2n", 0.2514, 0.5, 0.2396]], "relaxed_in": "r²SCAN+rVV10", "starting_structure": "a calculated one from the Alexandria database"}, "values": {"refractive_index_at_long_wavelengths": 2.22, "electronic_permittivity": 4.91, "refractive_index_at_589_nm": 2.45, "refractive_index_at_589_nm_by_polarisation": {"at 31° from c": 2.42, "at 50° from a": 2.45, "along b": 2.48}, "birefringence_at_long_wavelengths": 0.018, "birefringence_at_589_nm": 0.057, "abbe_number": null, "onset_of_direct_absorption_at_1_per_μm_eV": 2.21, "onset_above_band_gap_eV": 0.1, "onset_of_direct_absorption_at_10_per_μm_eV": 3.18, "direct_absorption_at_589_nm_per_μm": 0, "efficiency_of_an_ideal_solar_cell_0.5_μm_thick_by_direct_absorption_percent": 17.0}, "ground_state": {"method": "r²SCAN+rVV10", "program": "dft", "energy_above_hull_meV_per_atom": 115, "magnetic_order": "none"}, "notes_on_the_results": {"notes": ["Every transition is moved up by 0.41 eV, which makes the least direct gap 2.11 eV, as in HSE06. That is also its band gap.", "The transition across r²SCAN+rVV10's least direct gap, at the zone-boundary point k = (0.5, 0.5, −0.5), is allowed: its Kane energy 2|p|²/m is 1.52 eV, as a mean over polarisations.", "Some polarisation reaches 1 per μm at 2.14 eV, and at 2.51 eV all of them do, a spread of 0.37 eV. The first polarisation lies along b and the last at 14° from c, 90° apart.", "Up to 9 eV, the mean ε₂, smoothed by 0.1 eV, has peaks of 9.9 at 5.5 eV and 5.1 at 7.4 eV.", "The mean index rises by 0.2026 from 656 to 486 nm, for an Abbe number of 7.2, which doesn't count, since the crystal absorbs at or near those wavelengths.", "Sunlight (AM1.5G) offers 12.4 mA/cm² above the band gap of 2.11 eV, of which a film 500 nm thick on a mirror, with no reflection at its front, absorbs 10.3. With only the radiative loss of a perfect absorber with that gap, a film's efficiency would be 17.0%."]}, "run_times": {"this_property": ["HSE06 single point with band energies (8 atoms, 45 k-points, bands at 2 k-points): 13 s on 16 vCPUs (Intel Xeon).", "r²SCAN+rVV10 single point with independent-particle optics (8 atoms, 54 k-points, 85 bands, k·p interpolation between the k-points): 74 s on 4 vCPUs (Intel Xeon).", "r²SCAN+rVV10 single point with independent-particle optics (8 atoms, 54 k-points, 1 k-point for the optics, 17 empty bands): 43 s on 4 vCPUs (Intel Xeon).", "Together these used 11 vCPU-minutes."]}}